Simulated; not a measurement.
{"title": "The resistivity that dilute Sn adds to Ir", "method": "Plane-wave PAW DFT in our DFT code, at 570 eV with a Fermi–Dirac smearing of 0.1 eV. In a small cell of 64 sites, r²SCAN relaxed each defect from one or more shaken starts with no symmetry, and the lowest end was searched for lower electronic and magnetic states in each functional but LAK, which is run without spin, and only where r²SCAN finds no moment. A moment that gains under 0.01 eV is dropped. That form, and up to two within 0.2 eV of it, were then relaxed with their symmetry held in a large cell of 216 sites at the crystal's own lattice, which chose between them. The resistivity is that of a lone defect in the infinite metal, to all orders in the large cell's self-consistent potential (on 4×4×4 k-points), and is averaged over its equivalent sites and orientations. One at.% is one defect for each 100 of the crystal's atoms. PBEsol, RPBE and LAK take the same structure, scaled to their own volume of the crystal. It's the cold, dilute limit, with no phonons, clusters or Kondo effect, and with no spin–orbit coupling unless that is named.", "our tests": "In our r²SCAN tests on about ten symmetric defects in six good metals, a denser mesh or a smearing of 0.04 eV changed the resistivity by at most 2%, and a cell of half the size by at most 4% (or 5% for one very weak scatterer). On 28 impurities' places, about twice as many fresh starts of the same kinds found nothing lower by more than about 0.01 eV, but other kinds of start often did. The functionals' spread is no bound on the error. Where H, B, C, N, O, F, P, S, Cl or Ar stands for a host atom, it was also searched from farther off that site. That found a lower form or pair at about one site in five, as their records say. Other guests had that search only in a few roomy hosts. About 600 of the searched sites also had a wider search in VASP, which led to a still lower form or pair at about 4% of them, so some of the rest probably have one too.", "lab check": "This method passed its lab check on elemental metals. The main method differed from the measured residual resistivities of 67 solutes and vacancies, in 12 elemental metals, by 30% on average, where our limit for passing is 35%. The 6 vacancies were off by a factor of 1.6 on average (5 too high), and the 12 solutes in cobalt by a factor of 1.6 on average (11 too low). The worst was a magnetic solute, too low by a factor of 4.9 in r²SCAN, but within a quarter in three other functionals. The main method differed from 6 less certain values, among them Ru's only two, by a factor of 2.3 on average. We found no measurement for Rh, Ir or a compound.", "host": {"formula": "Ir", "structure": "fcc", "space group": "Fm-3m (225)", "a, b and c in r²SCAN, Å": [3.846, 3.846, 3.846]}, "defects": [{"defect": "Sn on the Ir site", "the added resistivity in the dilute limit, in µΩ·cm per at.%, as a mean over directions": {"r²SCAN": 4.12, "PBEsol": 4.1, "RPBE": 4.13, "LAK": 4.22}, "the methods' range, as % of their mean": 3, "that resistivity from the small cell, in r²SCAN": {"relaxed": 4.21, "with the host's atoms left on their sites": 4.01, "relaxed, with spin–orbit coupling": 4.78}, "the relaxed defect, in r²SCAN": {"nearest atoms' distances from it, Å (and those of their sites in the perfect crystal)": ["12 Ir at 2.76 (2.72)"], "largest move of a host atom, Å": 0.04, "swelling of the crystal at a fixed number of sites, Å³, from the stress": 5.0, "Bader charge, e": 1.21}, "search": {"starts": 1}}], "series": ["The resistivity of Sn in place of an atom in conductors for wiring", "The resistivity of foreign atoms on the Ir site of Ir"], "structures, in r²SCAN": {"crystal": {"primitive vectors, Å": [[0.0, 1.9228, 1.9228], [1.9228, 0.0, 1.9228], [1.9228, 1.9228, 0.0]], "atoms, Å": ["Ir 0 0 0"], "supercell, in primitive vectors": [[6, 0, 0], [0, 6, 0], [0, 0, 6]]}, "Sn on the Ir site": {"place in the crystal, Å": [0.0, 0.0, 0.0], "nearest atoms, from there": ["Sn 0 0 0", "Ir 1.952 1.952 0", "Ir -1.952 -1.952 0", "Ir 1.952 0 1.952", "Ir 0 -1.952 1.952", "Ir -1.952 0 -1.952", "Ir 0 1.952 -1.952", "Ir 0 1.952 1.952", "Ir -1.952 0 1.952", "Ir -1.952 1.952 0", "Ir 0 -1.952 -1.952", "Ir 1.952 0 -1.952", "Ir 1.952 -1.952 0", "Ir 0 0 3.841", "Ir 0 3.841 0", "Ir -3.841 0 0", "Ir 3.841 0 0", "Ir 0 -3.841 0", "Ir 0 0 -3.841"]}}, "run_times": ["r²SCAN relaxation of the perfect crystal in our DFT code (1 atoms): 4 s on 8 vCPUs (AMD EPYC).", "r²SCAN relaxations from several starts, without symmetry, in our DFT code (64 atoms): 477 s on 16 vCPUs (AMD EPYC).", "r²SCAN search for lower electronic states in our DFT code (64 atoms): 624 s on 16 vCPUs (AMD EPYC).", "PBEsol stresses of the perfect crystal, for its volume, in our DFT code (1 atoms): 7 s on 8 vCPUs (AMD EPYC).", "PBEsol search for lower electronic states in our DFT code (64 atoms): 107 s on 16 vCPUs (AMD EPYC).", "RPBE stresses of the perfect crystal, for its volume, in our DFT code (1 atoms): 7 s on 8 vCPUs (AMD EPYC).", "RPBE search for lower electronic states in our DFT code (64 atoms): 202 s on 16 vCPUs (AMD EPYC).", "r²SCAN relaxation in our DFT code (216 atoms): 100 s on 16 vCPUs (AMD EPYC).", "r²SCAN residual resistivity in our DFT code, 3 runs (64 to 216 atoms): 36 to 347 s each on 16 vCPUs (AMD EPYC).", "PBEsol residual resistivity in our DFT code (216 atoms): 387 s on 16 vCPUs (AMD EPYC).", "RPBE residual resistivity in our DFT code (216 atoms): 359 s on 16 vCPUs (AMD EPYC).", "LAK stresses of the perfect crystal, for its volume, in our DFT code (1 atoms): 8 s on 8 vCPUs (AMD EPYC).", "LAK residual resistivity in our DFT code (216 atoms): 455 s on 16 vCPUs (AMD EPYC).", "r²SCAN+SOC residual resistivity in our DFT code (64 atoms): 338 s on 16 vCPUs (AMD EPYC).", "r²SCAN single point on the perfect supercell in our DFT code, 2 runs (64 to 216 atoms): 8 to 52 s each on 16 vCPUs (AMD EPYC).", "PBEsol single point on the perfect supercell in our DFT code (216 atoms): 41 s on 16 vCPUs (AMD EPYC).", "RPBE single point on the perfect supercell in our DFT code (216 atoms): 55 s on 16 vCPUs (AMD EPYC).", "r²SCAN stresses of the perfect crystal, for its volume, in our DFT code (1 atoms): 6 s on 8 vCPUs (AMD EPYC)."]}